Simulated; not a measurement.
{"formula": "MgAl2Ge2", "space_group": "P-3m1", "property": "optical response and colour of a metal", "method": {"name": "r²SCAN", "program": "dft", "known_error": "In our tests on 21 metals, its reflectance near 633 nm missed the measured one by 4 percentage points in the median, but by 19 to 28 in copper, TiN and AuAl₂, and in an earlier test by 38 in VN."}, "notes": ["The spectrum is that of independent particles, without local fields or spin–orbit coupling. The free electrons' damping isn't calculated, but taken as 0.1 eV. The transitions between bands are smeared by 0.1 eV, and their lifetimes, which would smooth peaks and dips, are left out.", "A reflectance is a flat surface's at normal incidence, and the colour is that of its mirror reflection in daylight. They and ε are means over polarisations. The film is free-standing and has that mean ε, and the sunlight is AM1.5G. The sphere is far smaller than the wavelength, and a value for a range is a mean over photon energy."], "caution": "Some of these results are doubtful; see the notes after them.", "structure": {"cell": {"a": 4.094, "c": 6.77}, "sites": [["Mg", "1a", 0, 0, 0], ["Al", "2d", "1/3", "2/3", 0.368], ["Ge", "2d", "1/3", "2/3", 0.7571]], "relaxed_in": "r²SCAN", "starting_structure": "a calculated one from the Materials Project"}, "values": {"unscreened_plasma_energy_of_free_electrons_eV": null, "polarisation_of_plasmon_and_onset": "none, as they are those of the mean ε", "lowest_plasmon_eV": null, "interband_onset_eV": null, "reflectance_percent": {"450 nm": 60, "550 nm": 52, "633 nm": 48, "650 nm": 47}, "permittivity_at_633_nm": {"ε1": 29, "ε2": 7.1}, "interband_ε2": {"0.5 eV": 1.2, "0.75 eV": 0.45, "1 eV": 0.33, "1.25 eV": 0.41, "1.5 eV": 1.4, "2 eV": 7.3, "3 eV": 41, "5 eV": 8.3}, "colour_CIELAB": {"L*": 77, "a*": -2, "b*": -7, "C*": 7}, "sunlight_absorbed_by_an_opaque_piece_percent": 53, "daylight_through_a_10_nm_film_percent": 18, "width_of_hyperbolic_range_eV": 0.0, "absorption_of_a_small_sphere_in_water_um2_per_um3": {"400 to 700 nm": 3.1, "700 to 1350 nm": 0.31}, "mean_interband_ε2_from_800_to_2500_nm": 0.6}, "ground_state": {"method": "r²SCAN", "program": "dft", "energy_above_hull_meV_per_atom": 0, "magnetic_order": "none"}, "notes_on_the_results": {"notes": ["In this method it is a semimetal, whose few free carriers depend on how the Fermi level is smeared. Their plasma energy comes out about 1.3 eV (1.3 across c and 1.4 along c), which is too rough to count as a value, and the plasmon gets none either.", "Up to 8 eV, the mean ε₂ of the transitions between bands has a local peak of 48 at 3.2 eV. It is already over 1 at 0.3 eV, the lowest energy that is looked at, so no onset is given. But it falls under 1 higher up. Counting only energies below 5 eV, it stays there longest from 0.54 eV, and that stretch ends at 1.46 eV.", "At 633 nm, depending on the polarisation, it reflects 46% across c and 51% along c, a contrast of 5 points.", "The absorption of a small sphere of it in water has no strong, clear peak between 0.5 and 5 eV, but rises to 35 μm² per μm³ by 5 eV. The sphere's plasmon needs ε₁ near −3.5 and a small ε₂.", "From 3.12 eV to 3.31 eV, ε₁ is negative for one polarisation and positive for another. But to count as hyperbolic it has to be larger in size than ε₂ in both, and no such range is 0.05 eV wide. Within that stretch it comes nearest at 3.26 eV, where ε is 6.9 + 52i across c and −4.9 + 39i along c."]}, "run_times": {"this_property": ["r²SCAN single point with independent-particle optics (5 atoms, 756 k-points, 52 bands, k·p interpolation between the k-points): 30 s on 4 vCPUs (AMD EPYC)."]}}